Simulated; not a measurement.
{"formula": "Cs2NaFeCl6", "space_group": "Fm-3m", "property": "relaxed structure and ground state", "method": {"name": "r²SCAN+D4", "program": "dft", "in_general": "The crystal is relaxed with density functional theory in a plane-wave PAW code, using r²SCAN+D4, with spin. That is r²SCAN, a meta-GGA functional, with the D4 correction for dispersion forces. DFT starts from a learned potential's guess (PET-MAD or PET-OMat) where that lies near the starting structure, and from the starting structure too where the guess goes far. A few collinear magnetic orders are tried wherever a moment survives, and the relaxation keeps the starting symmetry unless such an order lowers it. All this is at 0 K, for perfectly ordered crystals, without zero-point energy, spin–orbit coupling or a Hubbard U. D4 adds an attraction between pairs of atoms, whose strength goes by their elements, their numbers of neighbours and their estimated charges, and a term for triples. For many elements the pairs' strength can change abruptly with the number of neighbours, which put steps of up to 40 meV per atom in the energies of their measured crystals as we scaled the cells. Such steps turned up with Be, Na, Mg, K, Ca, Cr, Mn, Fe, Co, Ni, Rb, Sr, Tc, Ru, Pd, In, Sn, Cs, Ba, Eu, Re, Os, Tl and Pb, though seldom with some of them. Smaller ones, of up to about 7 meV per atom, also turned up with some of the other elements, most often Mo and W."}, "notes": ["The dispersion term of r²SCAN+D4 can change abruptly with an atom's number of neighbours. As we scaled measured crystals' cells, this put steps of up to 18 meV per atom in the energies of some with Na, and of up to 39 meV per atom in the energies of some with Fe, and of up to 5 meV per atom in the energies of some with Cs. We didn't check this crystal or its elements' references for such a step. One could make its cell and energy wrong."], "structure": {"cell": {"a": 10.317}, "sites": [["Cs", "8c", 0.25, 0.25, 0.25], ["Na", "4a", 0, 0, 0], ["Fe", "4b", 0.5, 0.5, 0.5], ["Cl", "24e", 0.2676, 0, 0]], "relaxed_in": "r²SCAN+D4", "starting_structure": "a measured one from the Crystallography Open Database", "before_relaxation": {"space_group": "Fm-3m", "cell": {"a": 10.34}, "sites": [["Cs", "8c", 0.25, 0.25, 0.25], ["Na", "4a", 0, 0, 0], ["Fe", "4b", 0.5, 0.5, 0.5], ["Cl", "24e", 0.2696, 0, 0]]}}, "values": {"volume_Å3_per_atom": 27.45, "density_g_per_cm3": 3.37, "formation_energy_eV_per_atom": -1.888, "band_gap_eV": 1.67, "least_direct_gap_eV": 1.67, "magnetic_order": "antiferromagnetic", "net_spin_moment_μB_per_formula_unit": 0.0, "largest_atomic_spin_moment_μB": 4.0}, "measured": ["Measured at 300 K: a = 10.340 Å (Wei et al., Journal of Materials Chemistry C, 2017; COD 7236989). The relaxed volume is 0.7% smaller. In the measured cell, the relaxed fractional coordinates put every atom within 0.03 Å of its measured place."], "notes_on_the_results": {"notes": ["Relaxed Cs₂NaFeCl₆: space group Fm-3m, 10 atoms in the primitive cell, 27.45 Å³ per atom, 3.37 g/cm³", "Neighbours: Cs has 12 Cl at 3.65 Å [CsCl₁₂ cuboctahedron]. Na has 6 Cl at 2.76 Å [NaCl₆ octahedron]. Fe has 6 Cl at 2.40 Å [FeCl₆ octahedron]. Cl has 1 Fe at 2.40 Å, 1 Na at 2.76 Å and 4 Cs at 3.65 Å.", "Formation energy: −1.888 eV per atom, from bcc Cs (space group Im-3m), bcc Na (space group Im-3m), ferromagnetic bcc Fe (space group Im-3m) and Cl₂ molecules.", "Magnetism: antiferromagnetic, with no net moment. Spins are opposed in 2/3 of the Fe–Fe pairs at 7.29 Å and in none at 10.32 Å. The spins form alternating (100) layers, 5.2 Å apart. The moments within atomic spheres, whose radii are about 0.4 of each atom's shortest bond and so grow with it, are Fe ±4.00, Cl ±0.11 μB.", "This is the lowest state found from four collinear starts. On the structure relaxed from parallel spins, rougher runs with fewer k-points give the states these energies in meV per Fe, by the share of Fe–Fe pairs that are opposed: this order (2/3 at 7.29 Å), −6.3; half at 7.29 Å, −4.9; parallel, 0; no moments, +2328. With the full k-points, and relaxed only where that promised a gain, this state lies 6.3 meV per Fe below parallel spins. This order promised next to none, so its structure is the one to which the parallel start relaxed. In the list, the state at +2328 is a metal.", "Band gap (r²SCAN+D4): 1.67 eV, direct. That is in the zone of the magnetic cell, which is twice as large as the crystal's primitive cell and folds its bands."]}, "run_times": {"this_calculation": ["r²SCAN+D4 single point, 8 runs: from 6 s (10 atoms, 3×3×3 k-mesh, light settings) to 23 s (10 atoms, 6×6×6 k-mesh, spin-polarised) on 4 vCPUs, summing to 96 s.", "r²SCAN+D4 single point (20 atoms, 108 k-points, spin-polarised): 12 s on 16 vCPUs (AMD EPYC).", "r²SCAN+D4 relaxation (10 atoms, 3×3×3 k-mesh, spin-polarised, 5 steps): 14 s on 4 vCPUs (AMD EPYC).", "r²SCAN+D4 single point with band energies, 2 runs (20 atoms, 108 k-points, spin-polarised): 12 s (bands at 15 k-points) and 37 s (bands at 30 k-points) on 16 vCPUs (AMD EPYC).", "Together these used 24 vCPU-minutes."]}}